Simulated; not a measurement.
{"formula": "Rb2CuI2Cl2", "space_group": "Cmce", "property": "magnetic ground state among collinear orders", "method": {"name": "r²SCAN+U+rVV10 (U = 3 eV on Cu)", "program": "dft", "known_error": "It can choose the wrong order, or give one to a crystal that really has none, and on three antiferromagnets of divalent Cu in our tests, r²SCAN with a U made the strongest coupling 1.3 to 1.9 times the measured one. Its competing phases and elements may have used any of our builds. Put on one zero, their energies agreed within 0.13 meV per atom in nine of ten, but about one magnetic run in fifty ended in another state."}, "notes": ["The moments are spins alone, and a site's is that within a sphere whose radius is about 0.4 of its atom's shortest bond.", "The values with spin–orbit coupling rest on a further run, with no atom moved and the spins started along c. All the others leave it out.", "In our tests on five chlorides and bromides, the gap in r²SCAN with a U was up to 1.5 eV too narrow.", "With spin–orbit coupling a gap in r²SCAN+U+rVV10 is usually too narrow, so it needn't be nearer the real one than the gap without."], "caution": "Some of these results are doubtful; see the notes after them.", "values": {"magnetic_order": "antiferromagnetic", "kind_of_order_is_decided_in_this_method": true, "net_moment_μB_per_formula_unit": 0.0, "site_moments_μB": {"Cu": [0.46, -0.46], "I": [0.1, -0.1], "Cl": [0.07, -0.07]}, "with_spin_orbit": {"sizes_of_spin_moments_μB": {"Cu": 0.44}}, "without_it_on_the_same_k_points": {"sizes_of_spin_moments_μB": {"Cu": 0.46}}, "list_of_orders": [{"order": "the ground state's order (spins opposed in none of the Cu–Cu pairs at 5.18 Å, none at 7.33 Å and all at 9.32 Å)", "energy_meV_per_magnetic_atom": -2.0}, {"order": "parallel spins", "energy_meV_per_magnetic_atom": 0}, {"order": "spins opposed in half of the Cu–Cu pairs at 5.18 Å, half at 7.33 Å and all at 9.32 Å", "energy_meV_per_magnetic_atom": 3.0}, {"order": "spins opposed in half of the Cu–Cu pairs at 5.18 Å, half at 7.33 Å and half at 9.32 Å", "energy_meV_per_magnetic_atom": 3.2}, {"order": "spins opposed in all of the Cu–Cu pairs at 5.18 Å, none at 7.33 Å and all at 9.32 Å", "energy_meV_per_magnetic_atom": 8.9}]}, "structure": {"cell": {"a": 17.135, "b": 7.325, "c": 7.326}, "sites": [["Rb", "8d", 0.3756, 0, 0], ["Cu", "4a", 0, 0, 0], ["I", "8d", 0.1601, 0, 0], ["Cl", "8f", 0, 0.2171, 0.2172]], "relaxed_in": "r²SCAN+U+rVV10 (U = 3 eV on Cu)", "starting_structure": "a calculated one, made by putting other elements into a structure from the Materials Project or the Crystallography Open Database and relaxing it with the learned potential PET-OMat"}, "ground_state": {"method": "r²SCAN+U+rVV10", "program": "dft", "energy_above_hull_meV_per_atom": 21}, "notes_on_the_results": {"notes": ["By their coarse meshes of k-points, the list's energies can be several meV off.", "Spins are parallel out to 7.33 Å, and opposed in all of the Cu–Cu pairs at 9.32 Å and in none at 10.36 Å. The spins form alternating (100) layers, 8.6 Å apart. The pairs that Cl bridges at over 140° are Cu–Cl–Cu at 5.18 Å (180°), all parallel.", "This is the lowest state found from nine collinear starts. The list's distances and energies, per Cu, are from rougher runs with fewer k-points, on the structure relaxed from parallel spins. With the full k-points, and relaxed only where that promised a gain, this state lies 2.0 meV per Cu below parallel spins. Relaxing this order promised next to no gain, so its structure is the one to which the parallel start relaxed. The list leaves out further states, from +3.5 up.", "The electrons with a U may settle in several states, and this is the lowest that a search found in this cell.", "The ground state's band edges weren't searched for again with spin–orbit coupling, so its gap with that may be too wide."]}}